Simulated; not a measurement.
{"formula": "BaPuCl4", "space_group": "C2/c", "property": "relaxed structure and formation energy", "method": {"name": "r²SCAN+U (U = 1 eV on Pu)", "program": "dft", "known_error": "On 18 oxides and halides of Np and Pu in our tests, each left out of the fit of its elements' energies, it missed measured formation enthalpies by 0.04 eV per atom on average, but, partly against estimated enthalpies, it put some halides 0.05 to 0.27 too low."}, "notes": ["A learned potential took the relaxation's first steps, and DFT finished it. No distortion of lower symmetry was looked for, except any that an order of spins or orbitals brings, so the crystal may be unstable against one.", "The values with spin–orbit coupling rest on a further run, with no atom moved and the spins started along c. All the others leave it out.", "The hull is built from a list of measured and predicted phases of these elements, in the same method. Most of those were relaxed by a learned potential and then loosely by DFT, which in a few left the potential's cell as it was.", "The energies of the metals with a U, and of O₂, F₂ and Cl₂, each have a shift that is fitted to measured formation enthalpies.", "The density takes Pu's mass number as 244.", "A label such as Cl1 counts that element's sites, in the structure's order.", "The formation energy is relative to bcc Ba, Pu's fitted energy and Cl₂'s fitted energy.", "Our list of phases has no other structure of this formula, so none was compared.", "In our tests, r²SCAN+U put plutonium's dihalides, Pu₂Cl₅ and Pu₂Br₅ 40 to 110 meV per atom below mixtures of the metal and the trihalide. That is doubtful, since a study of the phase diagram of Pu and PuCl₃ found no lower chloride (Los Alamos report LADC-5728).", "The moments on plutonium are the spins alone, without the orbital moment, which opposes the spin and is usually as large or larger. The real moments on plutonium, and their order, may be quite different, or they may vanish. With five 5f electrons plutonium's real moment is about 1 μB at most, and with six it is zero, so a larger spin here doesn't mean a larger real moment.", "Plutonium has no stable isotope, so this crystal is radioactive.", "Its two gaps alone don't show whether spin–orbit coupling has inverted the bands.", "The formation energy isn't corrected for spin–orbit coupling.", "In our tests on NpO₂ and PuO₂, the gap in r²SCAN+U was 0.9 to 1.4 eV too narrow (against the measured gaps in McCleskey et al., J. Appl. Phys. 113, 013515, 2013).", "With spin–orbit coupling a gap in r²SCAN+U is usually too narrow, unless the bands are inverted, so it needn't be nearer the real one than the gap without.", "r²SCAN+U can choose the wrong magnetic order, or give one to a crystal that really has none."], "caution": "Some of these results are doubtful; see the notes after them.", "values": {"formation_energy_eV_per_atom": -2.629, "energy_above_hull_meV_per_atom": 0, "band_gap_eV": 0.82, "gap_is_direct": true, "least_direct_gap_eV": 0.82, "density_g_per_cm3": 4.89, "volume_Å3_per_atom": 29.62, "magnetic_order": "ferromagnetic", "kind_of_order_is_decided_in_this_method": false, "net_moment_μB_per_formula_unit": 6.0, "band_gap_with_spin_orbit_eV": 0.56, "dimensions_of_bonding": 3, "is_polar": false, "nearest_neighbours_Å": {"Pu–Cl": 2.95, "Ba–Cl": 3.16}, "neighbours": {"Ba": "8 Cl (4 at 3.16, 2 at 3.18 and 2 at 3.20 Å)", "Pu": "8 Cl (2 at 2.95, 2 at 2.98 and 4 at 2.99 Å) and 2 Pu at 3.36 Å [PuCl₈ square antiprism]", "Cl1": "2 Pu at 2.98 and 2.99 Å and 2 Ba at 3.16 and 3.18 Å", "Cl2": "2 Pu at 2.95 and 2.99 Å and 2 Ba at 3.16 and 3.20 Å"}, "lowest_mixture_of_other_formulas": [{"formula": "Ba8Pu7Cl34", "space_group": "I4/m", "share_of_atoms": 0.907, "formation_energy_eV_per_atom": -2.71, "structure_is_by_analogy": true}, {"formula": "BaCl2", "space_group": "Fm-3m", "share_of_atoms": 0.056, "formation_energy_eV_per_atom": -2.935, "structure_is_from": "the Materials Project"}, {"formula": "Pu", "share_of_atoms": 0.037}], "energy_above_that_mixture_meV_per_atom": -7}, "structure": {"cell": {"a": 9.295, "b": 13.459, "c": 6.725, "beta": 122.32}, "sites": [["Ba", "4e", 0, 0.1379, 0.25], ["Pu", "4e", 0, 0.503, 0.25], ["Cl", "8f", 0.1107, 0.3286, 0.5728], ["Cl", "8f", 0.2044, 0.0578, 0.7735]], "relaxed_in": "r²SCAN+U (U = 1 eV on Pu)", "before_relaxation": {"source": "a calculated one from the Alexandria database", "space_group": "C2/c", "cell": {"a": 9.331, "b": 13.558, "c": 6.666, "beta": 121.85}, "sites": [["Ba", "4e", 0, 0.138, 0.25], ["Pu", "4e", 0, 0.5027, 0.25], ["Cl", "8f", 0.1121, 0.3308, 0.5742], ["Cl", "8f", 0.2073, 0.0587, 0.7775]]}}, "notes_on_the_results": {"notes": ["Through its 8 Cl, Ba shares faces with 2 Pu, edges with 4 Ba and 3 Pu, and corners with 4 Pu. Through its 8 Cl, Pu shares faces with 2 Ba and 2 Pu, edges with 3 Ba, and corners with 4 Ba.", "The BaCl₂ in the mixture lies 4 meV per atom below its usual form, which is in space group Pnma (COD 1528836).", "The lowest calculated mixture of competing phases rests on the fitted energy of Pu, with which that metal's compounds can be off by 1 eV for each of its atoms. Alloys and other metal-rich compounds of Pu are left out in r²SCAN+U, and one of them might lower the mixture.", "The magnetic order is undecided, since the lowest states are too close to rank with confidence.", "Occupations of the f shells' natural orbitals, out of 1 for each spin, with U = 1 eV on Pu: Pu, majority 0.99 × 5, 0.64, 0.03 and minority 0.02, 0.01 × 6. These 5f orbitals are found without spin–orbit coupling, which would mix them, so the real states are combinations of them.", "The electrons with a U may settle in several states, and this is the lowest that a search found in this cell.", "The band gap is direct, at the zone-boundary point k = (0.5, 0.5, 0). Both edges of the gap belong to the majority spin. The valence bands are as high at the zone-boundary point k = (0, 1, 0), to within 0.01 eV. Here k is in the reciprocal axes of the conventional cell."]}, "run_times": {"relaxation_and_ground_state": ["The learned potential PET-OMat, first guess at the structure, which DFT may not use (12 atoms): 9 s on 4 vCPUs (Intel Xeon).", "r²SCAN+U single point, 9 runs (12 atoms, spin-polarised): from 35 s (16 k-points, light settings) to 16 min (36 k-points) on 4 vCPUs (Intel Xeon), summing to 27 min.", "r²SCAN+U single point, 10 runs (spin-polarised): from 16 s to 7.7 min (both of those: 24 atoms, 18 k-points, light settings) on 16 vCPUs, summing to 19 min.", "r²SCAN+U search for the lowest filling of the orbitals, 2 runs (12 atoms, 12 k-points, spin-polarised, light settings): 44 to 66 s each on 4 vCPUs (Intel Xeon).", "r²SCAN+U relaxation (12 atoms, 60 k-points, spin-polarised, 5 steps): 2.3 min on 16 vCPUs (Intel Xeon).", "r²SCAN+U single point with band energies, 3 runs (12 atoms, spin-polarised): from 29 s (120 k-points, bands at 105 k-points) to 65 s (120 k-points, bands at 42 k-points) on 16 vCPUs, summing to 2.3 min.", "r²SCAN+U+SOC single point with band energies, 2 runs (12 atoms, 36 k-points): 3.5 min (bands at 16 k-points) and 12 min (with a search for the band edges over many further k-points) on 16 vCPUs (Intel Xeon).", "Together these used 12 vCPU-hours."]}}